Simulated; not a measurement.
{"formula": "Ca5Ag2Ge", "space_group": "I4/mcm", "property": "Bader charges", "method": {"name": "r²SCAN, with Bader's analysis of the density", "program": "our DFT code", "known_error": "In our tests on over 100 crystals, our DFT code's and VASP's mean charges of an element differed by 0.01 e in the median, and by about 0.3 e at most, in perchlorates, where our DFT code's match a calculation with all the electrons."}, "notes": ["A Bader charge is not an oxidation state: in a salt it's usually smaller, and in an alloy it also counts how the atoms share the space.", "Our own script averages the atoms' charges, and gives any maximum of the density on a bond between two like atoms of a non-metal or metalloid to those atoms.", "Electrons between the atoms, as in an electride, count as an atom's unless the density has a maximum there."], "values": {"mean_charges_e": {"Ca": 1.28, "Ag": -1.85, "Ge": -2.72}, "mean_basin_volumes_Å3": {"Ca": 17.3, "Ag": 42.7, "Ge": 56.7}}, "structure": {"cell": {"a": 7.835, "c": 14.911}, "sites": [["Ca", "4c", 0, 0, 0], ["Ca", "16l", 0.1759, 0.6759, 0.1481], ["Ag", "8h", 0.3784, 0.8784, 0], ["Ge", "4a", 0, 0, 0.25]], "relaxed_in": "r²SCAN", "starting_structure": "a calculated one from the Alexandria database"}, "ground_state": {"method": "r²SCAN", "program": "our DFT code", "energy_above_hull_meV_per_atom": 48, "magnetic_order": "none"}, "run_times": {"this_property": ["Our DFT code, r²SCAN single point with Bader charges (16 atoms, 200 k-points): 72 s on 4 vCPUs (Intel Xeon)."]}}